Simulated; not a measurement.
{"formula": "CsLiFe2Cl8", "space_group": "C2/m", "property": "Bader charges", "method": {"name": "r²SCAN+U+rVV10 (U = 2.5 eV on Fe), with Bader's analysis of the density", "program": "our DFT code", "known_error": "In our tests on over 100 crystals, our DFT code's and VASP's mean charges of an element differed by 0.01 e in the median, and by about 0.3 e at most, in perchlorates, where our DFT code's match a calculation with all the electrons."}, "notes": ["A Bader charge is not an oxidation state: in a salt it's usually smaller, and in an alloy it also counts how the atoms share the space.", "Our own script averages the atoms' charges, and gives any maximum of the density on a bond between two like atoms of a non-metal or metalloid to those atoms.", "The remaining notes are on the crystal's structure and ground state.", "In our tests on five chlorides and bromides, the gap in r²SCAN with a U was up to 1.5 eV too narrow.", "r²SCAN+U+rVV10 can choose the wrong magnetic order, or give one to a crystal that really has none."], "structure": {"cell": {"a": 10.181, "b": 7.153, "c": 9.5, "beta": 102.24}, "sites": [["Cs", "2a", 0, 0, 0], ["Li", "2c", 0, 0, 0.5], ["Fe", "4i", 0.4033, 0, 0.7005], ["Cl", "4i", 0.2454, 0, 0.5035], ["Cl", "4i", 0.3281, 0, 0.9022], ["Cl", "8j", 0.0354, 0.2525, 0.701]], "relaxed_in": "r²SCAN+U+rVV10 (U = 2.5 eV on Fe)", "starting_structure": "a calculated one from the Alexandria database"}, "values": {"mean_charges_e": {"Cs": 0.9, "Li": 0.92, "Fe": 1.62, "Cl": -0.63}, "mean_basin_volumes_Å3": {"Cs": 38.8, "Li": 3.7, "Fe": 11.2, "Cl": 32.6}}, "ground_state": {"method": "r²SCAN+U+rVV10", "program": "our DFT code", "energy_above_hull_meV_per_atom": 33, "magnetic_order": "antiferromagnetic"}, "notes_on_the_results": {"notes": ["The basins leave out 4% of the cell, where the density is under 0.001 electrons per bohr³."]}, "run_times": {"this_property": ["Our DFT code, r²SCAN+U+rVV10 single point with Bader charges (24 atoms, 64 k-points, spin-polarised): 56 s on 16 vCPUs (Intel Xeon)."]}}